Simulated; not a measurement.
{"material": "amorphous SiO₂/largely crystalline HfO₂ with an oxide layer of 75% V and 25% Ti", "family": "dipole layers between amorphous silica and largely crystalline hafnia", "design": {"dopant": "V", "codopant": "Ti", "share": 25}, "added_cations_1e14_per_cm2": {"Ti": 1.81, "V": 5.44}, "method": "Learned potentials made this structure. NEP89 quenched the two films, and PET-MAD relaxed them, and then, with every mass set to 25 u, melted the middle of the stack at 5000 K, held it at 3200 K for 4.5 ps, cooled it to 1400 K in 9 ps and then to 100 K, and relaxed it. r²SCAN at 500 eV (PAW, Γ point, dipole correction) then relaxed it for up to 12 steps, towards 0.12 eV/Å. Atoms tagged 0 stayed where the potentials put them, and those tagged 2 moved as one body. The undoped stacks' and crystalline oxides' values were calculated beforehand in the DFT code, with the same PAW files. A threshold shift is the vacuum step of a blank, which is the same stack with a layer of HfO₂, less this stack's.", "check_against_measurements": "This method missed its check: for six elements, differences between mean shifts were 0.32 V off, where 0.25 was allowed and predicting no change gives 0.44. That supports a large change's direction, and not its size. The other quantities are unchecked. Measured with Ti alone, in other stacks: about +0.25 V for 1 nm of its oxide (Maeng et al., Applied Physics Letters 96, 082905, 2010). No measured shift was compared for V.", "limits": "There is no silicon channel, gate metal or fixed charge, and the layer was put at the interface by hand. The potentials have no explicit long-range electrostatics. PET-MAD's energies favour large dipoles more than r²SCAN's do, so it probably exaggerates differences between layers. The slab's free faces can set its gap. The melt's height is fixed by an assumed volume for each oxide, which the added thickness mostly repeats.", "note": "This is one small glass. Its step scatters from glass to glass by 0.6 to 1.2 V, depending on the layer, so only the mean of many is a prediction. A state's shares are as the DFT code divides it among the atoms, and another division would give other shares.", "zero_of_the_shifts": "The blank only adds HfO₂ to HfO₂, which should shift nothing, yet its vacuum step lies 0.26 ± 0.05 V from that of the stack with no layer, for an unknown cause. So the zero of these shifts is unsure by about that much, and those from the blank were mostly more negative than the measured ones. This layer's mean shift is negative from the blank and positive from the stack with no layer, so the calculation doesn't show which way it moves a threshold.", "threshold_shift_of_all_cells_V": {"mean": -0.222, "standard_error": 0.061, "cells": 125, "mean_from_the_stack_with_no_layer": 0.061}, "r2SCAN": {"vacuum_step_hafnia_less_silica_eV": -1.4, "slab_gap_eV": 2.518, "highest_filled_state_shares": {"O": 0.95, "Si": 0.0, "Hf": 0.05, "Ti": 0.0, "V": 0.0}, "lowest_empty_state_shares": {"O": 0.24, "Si": 0.01, "Hf": 0.02, "Ti": 0.01, "V": 0.72}, "threshold_shift_V": 0.298, "largest_force_left_eV_per_angstrom": 0.078, "dopants": {"Ti": {"effective_coordination_number": 5.43, "oxygen_bond_angstrom": 1.948, "share_of_its_oxygens_on_Si": 0.0, "share_of_its_oxygens_on_Hf": 0.7}, "V": {"effective_coordination_number": 3.83, "oxygen_bond_angstrom": 1.704, "share_of_its_oxygens_on_Si": 0.24, "share_of_its_oxygens_on_Hf": 0.38}}, "Si_O_Si_bridges": 45, "oxygens_on_one_Si": 6, "O_O_bonds": 0}, "structure_from_the_learned_potentials": {"cell_angstrom": [10.5, 10.5, 30.0], "elements": "O Si O Si O O Si Si O Si O Si O O O O Si O O O O Si Si O O O Si O O O O O Si O O O O Si O O O O Si O O Si Si Si O O O Si O O Si O O O O O O Si Si O O O O O Si Si Si Si O O O O O Hf O Hf O Hf O O O O Hf O O O Hf O O O Hf Hf O O O O O Hf O O O Hf O O O O O Hf Hf Hf Hf Hf Hf O O Hf O O O O Hf Hf O Hf O O Hf O Hf O O O O Hf Hf Hf O O O O O O Ti O O V V O O V V O O O O O Ti O O O O O O V O O V", "tags": "110001111000001110101000011001101010100010010100000011001001111111111100121211121111221212211211111221221222122112122122212212122222111122121211111111111111111111111111111", "positions_angstrom": [[1.615, 0.926, 14.626], [6.863, 2.28, 11.33], [5.775, 4.204, 5.71], [0.482, 7.724, 6.353], [7.397, 4.171, 7.72], [2.554, 3.672, 10.171], [5.526, 10.394, 11.021], [2.695, 8.055, 12.77], [6.869, 3.536, 12.307], [7.151, 4.893, 6.273], [1.87, 5.605, 8.588], [2.647, 4.184, 8.599], [4.549, 8.046, 6.611], [10.038, 4.964, 7.584], [6.974, 2.728, 9.791], [6.35, 5.62, 10.866], [6.019, 6.92, 10.019], [0.224, 9.252, 5.809], [7.434, 7.75, 10.001], [6.677, 8.81, 7.724], [5.526, 1.424, 11.534], [1.114, 0.074, 6.261], [10.056, 5.0, 5.953], [2.691, 8.866, 8.514], [0.391, 0.531, 7.63], [1.044, 5.056, 11.944], [2.332, 4.029, 11.762], [0.072, 7.45, 7.929], [1.223, 1.496, 5.48], [10.054, 5.854, 10.03], [10.278, 2.766, 14.659], [8.544, 4.627, 5.449], [3.418, 8.768, 10.006], [0.797, 4.043, 5.473], [1.984, 2.873, 12.859], [3.434, 2.932, 5.764], [6.724, 10.205, 9.928], [5.918, 7.465, 7.242], [4.088, 4.281, 7.863], [10.306, 6.548, 5.471], [3.833, 6.961, 13.106], [8.363, 1.619, 7.815], [0.286, 5.98, 8.609], [9.776, 3.372, 11.104], [2.669, 10.062, 6.315], [7.084, 5.116, 12.218], [9.507, 0.617, 8.437], [7.537, 9.067, 9.07], [5.611, 6.534, 8.534], [2.092, 7.518, 6.301], [8.942, 9.605, 8.542], [4.738, 3.371, 6.667], [8.14, 1.382, 11.738], [9.978, 1.09, 9.902], [7.131, 2.637, 8.204], [1.788, 3.089, 7.726], [8.688, 5.467, 12.222], [5.706, 2.26, 7.437], [6.842, 6.506, 6.305], [4.005, 4.804, 14.729], [4.076, 10.215, 10.311], [9.647, 1.761, 11.312], [4.462, 5.506, 13.349], [4.683, 7.776, 10.374], [3.788, 4.617, 12.171], [2.385, 8.365, 11.196], [5.775, 9.439, 12.325], [0.097, 1.212, 12.484], [0.835, 2.04, 13.682], [10.009, 4.951, 11.373], [1.808, 2.898, 6.089], [3.081, 8.616, 6.949], [5.242, 0.364, 14.645], [2.023, 9.151, 24.547], [2.05, 0.644, 20.827], [5.524, 9.149, 24.543], [7.251, 10.295, 19.155], [0.256, 7.045, 20.373], [3.784, 8.427, 18.907], [3.774, 2.751, 24.109], [2.006, 8.233, 20.723], [3.996, 1.624, 20.467], [7.863, 4.034, 15.103], [5.669, 9.933, 17.171], [3.777, 4.221, 22.718], [7.276, 4.22, 22.727], [2.016, 4.64, 18.934], [2.033, 6.708, 24.492], [0.418, 8.374, 18.793], [0.273, 4.224, 22.73], [7.273, 2.747, 24.114], [6.088, 5.696, 13.368], [5.578, 0.322, 20.875], [9.023, 6.707, 24.498], [3.745, 7.086, 20.439], [9.183, 9.556, 18.9], [2.478, 4.097, 16.978], [2.041, 10.06, 17.057], [7.246, 1.455, 15.963], [2.027, 3.9, 24.539], [7.278, 1.495, 22.528], [2.076, 9.64, 19.18], [3.782, 6.749, 22.533], [0.266, 1.498, 22.532], [5.771, 2.853, 20.532], [5.526, 5.338, 23.015], [0.271, 9.469, 22.733], [7.277, 6.747, 22.536], [5.203, 4.394, 17.156], [3.772, 9.469, 22.726], [9.022, 3.898, 24.547], [9.18, 4.246, 19.251], [0.118, 1.633, 20.479], [3.775, 8.0, 24.12], [8.939, 2.5, 16.282], [0.274, 8.003, 24.127], [9.024, 5.339, 23.023], [0.287, 0.332, 18.997], [5.525, 1.455, 24.479], [7.274, 7.999, 24.123], [3.773, 1.494, 22.527], [9.038, 0.306, 20.843], [7.276, 9.467, 22.729], [5.525, 6.705, 24.493], [7.355, 1.55, 20.225], [0.272, 2.751, 24.117], [3.777, 5.738, 18.927], [5.525, 0.083, 23.01], [0.276, 6.75, 22.541], [9.022, 9.15, 24.551], [2.022, 0.086, 23.016], [5.521, 3.897, 24.54], [7.195, 6.829, 20.342], [1.26, 7.545, 13.324], [0.235, 5.684, 18.884], [7.266, 5.124, 19.097], [2.022, 1.459, 24.484], [9.022, 0.087, 23.017], [5.323, 4.353, 19.234], [2.027, 5.34, 23.017], [10.138, 0.846, 16.531], [9.02, 1.456, 24.49], [5.552, 8.194, 20.72], [5.449, 5.633, 20.866], [1.678, 6.805, 15.934], [8.848, 8.058, 20.219], [6.847, 8.294, 16.795], [8.917, 2.868, 20.748], [3.447, 3.268, 19.51], [5.067, 9.42, 13.967], [0.589, 7.334, 14.923], [9.704, 6.237, 14.847], [8.436, 8.983, 17.069], [0.929, 10.46, 15.9], [5.734, 1.134, 16.691], [5.864, 8.361, 15.042], [5.873, 1.931, 18.138], [0.161, 8.991, 15.327], [0.624, 3.215, 19.374], [7.363, 6.467, 16.33], [5.421, 9.476, 19.305], [3.285, 9.317, 13.607], [6.477, 7.796, 18.52], [8.483, 2.425, 18.34], [4.295, 2.159, 16.076], [9.353, 4.452, 17.063], [1.998, 5.639, 20.826], [8.521, 5.371, 15.822], [9.054, 5.635, 20.877], [3.882, 0.284, 19.038], [3.962, 3.848, 16.194]]}, "structure_after_r2SCAN": {"cell_angstrom": [10.5, 10.5, 30.0], "elements": "O Si O Si O O Si Si O Si O Si O O O O Si O O O O Si Si O O O Si O O O O O Si O O O O Si O O O O Si O O Si Si Si O O O Si O O Si O O O O O O Si Si O O O O O Si Si Si Si O O O O O Hf O Hf O Hf O O O O Hf O O O Hf O O O Hf Hf O O O O O Hf O O O Hf O O O O O Hf Hf Hf Hf Hf Hf O O Hf O O O O Hf Hf O Hf O O Hf O Hf O O O O Hf Hf Hf O O O O O O Ti O O V V O O V V O O O O O Ti O O O O O O V O O V", "tags": "110001111000001110101000011001101010100010010100000011001001111111111100121211121111221212211211111221221222122112122122212212122222111122121211111111111111111111111111111", "positions_angstrom": [[1.65, 1.279, 14.642], [6.884, 2.372, 11.343], [5.775, 4.204, 5.71], [0.482, 7.724, 6.353], [7.397, 4.171, 7.72], [2.584, 3.742, 10.185], [5.567, 10.49, 10.973], [2.756, 8.354, 12.79], [6.846, 3.623, 12.332], [7.151, 4.893, 6.273], [1.87, 5.605, 8.588], [2.647, 4.184, 8.599], [4.549, 8.046, 6.611], [10.038, 4.964, 7.584], [7.018, 2.774, 9.792], [6.332, 5.64, 10.849], [6.0, 6.944, 10.015], [0.224, 9.252, 5.809], [7.417, 7.767, 10.011], [6.677, 8.81, 7.724], [5.544, 1.515, 11.49], [1.114, 0.074, 6.261], [10.056, 5.0, 5.953], [2.691, 8.866, 8.514], [0.391, 0.531, 7.63], [1.016, 5.208, 11.897], [2.345, 4.238, 11.731], [0.072, 7.45, 7.929], [1.223, 1.496, 5.48], [10.003, 5.918, 9.999], [10.303, 3.109, 14.579], [8.544, 4.627, 5.449], [3.451, 8.854, 9.982], [0.797, 4.043, 5.473], [2.05, 3.106, 12.851], [3.434, 2.932, 5.764], [6.785, 10.251, 9.92], [5.918, 7.465, 7.242], [4.088, 4.281, 7.863], [10.306, 6.548, 5.471], [3.917, 7.286, 13.126], [8.363, 1.619, 7.815], [0.286, 5.98, 8.609], [9.778, 3.467, 11.052], [2.669, 10.062, 6.315], [7.071, 5.2, 12.219], [9.507, 0.617, 8.437], [7.537, 9.067, 9.07], [5.611, 6.534, 8.534], [2.092, 7.518, 6.301], [8.942, 9.605, 8.542], [4.738, 3.371, 6.667], [8.168, 1.495, 11.781], [9.958, 1.123, 9.908], [7.131, 2.637, 8.204], [1.788, 3.089, 7.726], [8.673, 5.547, 12.216], [5.706, 2.26, 7.437], [6.842, 6.506, 6.305], [3.954, 5.119, 14.678], [4.163, 10.289, 10.186], [9.664, 1.86, 11.297], [4.458, 5.79, 13.3], [4.673, 7.815, 10.358], [3.749, 4.95, 12.109], [2.434, 8.594, 11.214], [5.768, 9.577, 12.31], [0.151, 1.421, 12.488], [0.86, 2.328, 13.644], [9.982, 5.043, 11.354], [1.808, 2.898, 6.089], [3.081, 8.616, 6.949], [5.319, 0.736, 14.546], [2.112, 9.8, 24.508], [2.136, 1.267, 20.8], [5.612, 9.798, 24.504], [7.335, 10.853, 19.13], [0.328, 7.648, 20.326], [3.878, 9.045, 18.892], [3.863, 3.401, 24.07], [2.086, 8.845, 20.686], [4.077, 2.247, 20.424], [7.899, 4.476, 15.086], [5.735, 10.416, 17.153], [3.865, 4.87, 22.679], [7.365, 4.869, 22.688], [2.092, 5.251, 18.892], [2.121, 7.357, 24.452], [0.491, 8.977, 18.766], [0.362, 4.873, 22.691], [7.362, 3.396, 24.074], [6.089, 5.87, 13.328], [5.659, 0.953, 20.832], [9.112, 7.356, 24.459], [3.831, 7.699, 20.396], [9.274, 10.158, 18.85], [2.516, 4.527, 16.983], [2.1, 10.506, 17.043], [7.331, 1.918, 15.888], [2.116, 4.549, 24.5], [7.366, 2.144, 22.488], [2.16, 10.25, 19.17], [3.871, 7.398, 22.494], [0.355, 2.147, 22.493], [5.87, 3.461, 20.415], [5.615, 5.988, 22.976], [0.36, 10.119, 22.694], [7.365, 7.397, 22.497], [5.232, 4.867, 17.119], [3.861, 10.118, 22.687], [9.11, 4.548, 24.508], [9.265, 4.836, 19.212], [0.205, 2.242, 20.438], [3.864, 8.65, 24.08], [8.996, 2.962, 16.233], [0.362, 8.652, 24.087], [9.112, 5.989, 22.984], [0.39, 0.945, 18.961], [5.614, 2.105, 24.44], [7.363, 8.649, 24.084], [3.861, 2.144, 22.488], [9.129, 0.918, 20.794], [7.365, 10.116, 22.69], [5.614, 7.354, 24.453], [7.444, 2.144, 20.155], [0.361, 3.401, 24.078], [3.846, 6.366, 18.856], [5.614, 0.732, 22.971], [0.365, 7.399, 22.502], [9.11, 9.8, 24.512], [2.111, 0.736, 22.977], [5.61, 4.546, 24.5], [7.291, 7.436, 20.311], [1.332, 7.828, 13.353], [0.308, 6.287, 18.829], [7.354, 5.709, 19.07], [2.111, 2.109, 24.444], [9.111, 0.736, 22.978], [5.397, 4.997, 19.194], [2.116, 5.989, 22.978], [10.15, 1.257, 16.535], [9.109, 2.106, 24.451], [5.641, 8.827, 20.702], [5.522, 6.267, 20.821], [1.664, 7.2, 16.003], [8.927, 8.67, 20.18], [6.902, 8.776, 16.803], [8.993, 3.477, 20.697], [3.53, 3.916, 19.526], [5.091, 9.759, 13.96], [0.622, 7.726, 14.935], [9.704, 6.681, 14.798], [8.484, 9.482, 17.063], [0.945, 10.856, 15.915], [5.814, 1.601, 16.628], [5.863, 8.74, 15.079], [5.998, 2.381, 18.062], [0.205, 9.391, 15.298], [0.71, 3.832, 19.36], [7.415, 6.929, 16.367], [5.495, 10.089, 19.279], [3.303, 9.642, 13.615], [6.536, 8.315, 18.525], [8.568, 2.947, 18.311], [4.348, 2.581, 16.053], [9.426, 4.943, 17.015], [2.083, 6.26, 20.777], [8.543, 5.833, 15.8], [9.149, 6.249, 20.834], [3.948, 0.913, 18.992], [3.985, 4.261, 16.191]]}, "run_times": ["melt and quench of 2 cells with the learned potential PET-MAD, 64 runs (171 atoms): 2,806 to 5,474 s each on 4 vCPUs (AMD EPYC, Intel Xeon).", "r²SCAN relaxation, 127 runs (171 atoms): 115 to 875 s each on 16 vCPUs (AMD EPYC, Intel Xeon).", "HSE06 single point, 4 runs (171 atoms): 516 to 1,240 s each on 16 vCPUs (AMD EPYC, Intel Xeon)."]}